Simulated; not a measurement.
{"formula": "KBr", "space_group": "Fm-3m", "property": "the gap and the moments in a hybrid functional", "method": {"name": "a hybrid functional, starting from the crystal as relaxed in r²SCAN+rVV10", "program": "dft", "settings": {"hybrid": "r2SCAN0"}, "run_in": "r²SCAN0", "as_run": ["The DFT code calculated the crystal as relaxed in r²SCAN+rVV10, with no atom moved, in r²SCAN0, which has 25% exact exchange at every range, with the rest of exchange and correlation from r²SCAN."], "in_general": "Bands and any moments are made self-consistent in the hybrid from the ground state's magnetic order, with atoms held and without spin–orbit coupling. The less a crystal screens, the more exact exchange it needs. In our tests against 125 nonmagnetic solids' measured gaps, HSE06 was mostly nearer where PBE0 gave under 5 eV, which averaged 0.5 too wide. PBE0 was nearer above. Beyond 6.5 eV both fell short. The DFT code gives the levels and the moments, and our own scripts find the band edges among them."}, "notes": ["The DFT code calculated the crystal as relaxed in r²SCAN+rVV10, with no atom moved, in r²SCAN0, which has 25% exact exchange at every range, with the rest of exchange and correlation from r²SCAN."], "values": {"band_gap_by_r²SCAN0_in_eV": 6.73}, "structure": {"cell": {"a": 6.54}, "sites": [["K", "4a", 0, 0, 0], ["Br", "4b", 0.5, 0.5, 0.5]], "relaxed_in": "r²SCAN+rVV10", "starting_structure": "a measured one from the Crystallography Open Database"}, "notes_on_the_results": {"notes": ["Band gap (r²SCAN0): 6.73 eV, direct, at Γ. r²SCAN+rVV10's own gap is 5.05 eV, and direct."]}, "run_times": {"this_calculation": ["r²SCAN0 single point (2 atoms, 4×4×4 k-mesh): 8 s on 16 vCPUs (Intel Xeon)."]}}